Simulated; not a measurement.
{"formula": "K2SnCl4F2", "space_group": "C2/m", "property": "Mössbauer parameters", "of": {"nucleus": "119Sn"}, "method": {"name": "r²SCAN+rVV10", "program": "dft", "known_error": "In our tests its isomer shifts missed 27 measured ones by 0.12 mm/s on average, and its splittings were typically a quarter off, and too large for tin(II)."}, "notes": ["The parameters are for atoms at rest. Velocities are for the γ ray of 23.87 keV. The splitting has the sign of eQVzz, for the excited level's tabulated quadrupole moment Q of −132 mb (Stone, IAEA, INDC(NDS)-0833, 2021).", "The isomer shift is against CaSnO₃ or SnO₂, from the density at the nucleus by a straight line that is fitted to the measured shifts of 27 sites. How well it ranks similar crystals hasn't been tested.", "Spin–orbit coupling is left out, which can move the gradients at and beside Sn. In our tests it moved some heavy elements' by next to nothing, and Bi's in Bi₂Se₃ by over half.", "The remaining notes are on the crystal's structure and ground state.", "The gap of a halide in r²SCAN+rVV10 is typically 25 to 35% too narrow, by our tests."], "caution": "The crystal's structure or ground state is in some doubt; see the notes after the results.", "structure": {"cell": {"a": 8.99, "b": 9.713, "c": 6.525, "beta": 131.46}, "sites": [["K", "4g", 0, 0.2096, 0], ["Sn", "2c", 0, 0, 0.5], ["Cl", "4h", 0, 0.2507, 0.5], ["Cl", "4i", 0.2971, 0, 0.9802], ["F", "4i", 0.1494, 0, 0.3732]], "relaxed_in": "r²SCAN+rVV10", "starting_structure": "a calculated one, made by putting other elements into a structure from the Materials Project or the Crystallography Open Database and relaxing it with the learned potential PET-OMat"}, "values": {"sites": {"Sn": {"isomer_shift_mm_per_s": 0.36, "quadrupole_splitting_mm_per_s": 0.29, "Vzz_1e21_V_per_m2": -3.53, "asymmetry": 0.16, "Vzz_axis": "at 25° to its shortest bond (to F)"}}}, "ground_state": {"method": "r²SCAN+rVV10", "program": "dft", "energy_above_hull_meV_per_atom": 16, "magnetic_order": "none"}, "notes_on_the_results": {"notes": ["By Löwdin's projections, Sn's valence shell holds 0.93 s and 1.62 p electrons, of which the p orbital along the axis of Vzz holds 0.48 electrons, and the two across it 0.57 each on average. These counts move charge from anions to cations, so they compare only between sites with like neighbours, and to about 0.03 electron. In our tests an imbalance of under 0.2 electron followed the gradient poorly. In a few test crystals an s electron was worth about +3.6 mm/s of shift, and a p electron −0.4.", "The remaining notes are on the crystal's structure and ground state.", "The crystal's relaxation moved far from the starting structure."]}, "run_times": {"this_property": ["r²SCAN+rVV10 single point with electric field gradients (9 atoms, 192 k-points): 26 s on 4 vCPUs (Intel Xeon).", "r²SCAN+rVV10 single point (9 atoms, 192 k-points): 34 s on 4 vCPUs (Intel Xeon).", "Together these used 4.0 vCPU-minutes."]}}